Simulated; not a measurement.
{"material": "amorphous Si₀.₆Zr₀.₄O₂ on 4H-SiC", "family": "amorphous insulators on GaN and silicon carbide", "design": {"channel": "4H-SiC", "host": "Si", "guest": "Zr", "share": 0.4, "nitrogen": 0}, "what": "one cell of amorphous Si₀.₆Zr₀.₄O₂", "formula": "Zr14O70Si21", "method": "Quenched from the melt with the learned potential PET-MAD, which also gave the vibrations, and relaxed with its cell in r²SCAN (our DFT code). The gap with vibrations is from one snapshot, so its difference from the gap at rest is noisy. A gap is at Γ. It passes over one filled level for every 20 anions, and up to as many empty ones that are spread over fewer than ten atoms. The optical permittivity is from r²SCAN in VASP.", "check_against_measurements": {"summary": "Barriers for holes were compared with 18 photoemission values from three groups, mostly of simple oxides on GaN. A change of insulator within one group's values was 0.63 eV off, against 1.03 eV for predicting no change, but among the metal oxides alone it was hardly better than predicting no change. Barriers for electrons failed the same check (1.6 eV off, no better than no change), and oxynitrides, the interface's own dipole and the other properties are unchecked.", "properties": {"barrier for holes": {"bar": "missed, with an error in a change of 0.63 eV, where 0.5 was allowed and predicting no change gives 1.03", "least_change_taken_as_resolved": "0.65 eV"}}, "failed": {"barrier for electrons": "an error in a change of 1.63 eV, against a bar of 0.50 and 1.60 for predicting no change"}}, "known_limit": "Against 12 measured cases on GaN and SiC, ten of this method's conduction edges were within about 0.8 eV, as often high as low. MgO's was about 3 eV too low, and that of an oxide of Al and Ti 1.5 eV too high. So a change in the barrier for electrons between insulators was no better than predicting none.", "caveats": ["By our own rule, a cell is partly crystallised if its cations' strongest Bragg peak is over half a perfect crystal's. Glassy ones have 0.15 to 0.4 of it, and some lie between.", "The hybrid's gaps of these glasses can miss those of real films by about 2 eV either way. Silica's is 9.9 eV against a measured 8.9 (Afanas'ev and Stesmans, 2000), and MgO's barriers on GaN are 2.3 eV for holes and 0.1 for electrons, against a measured 1.2 and 2.8 (Supardan and colleagues, 2019)."], "quench_ps": 13.8, "partly_crystallised": false, "density_g_cm3": 3.252, "optical_permittivity_zz": 2.812, "gap_ev": {"r2scan": 5.138, "hse06": 6.282, "dielectric_dependent_pbe0": 8.115, "dielectric_dependent_pbe0_with_vibrations": 7.611}, "cations": {"Si": {"anions_around": 4.0, "median_bond_angstrom": 1.623}, "Zr": {"anions_around": 5.714, "median_bond_angstrom": 2.065}}, "largest_force_left_ev_angstrom": 0.049, "structure_from_learned_potential": {"lattice_angstrom": [[11.495, 0.0, 0.0], [0.0, 11.495, 0.0], [0.0, 0.0, 11.495]], "sites_fractional": [["O", 0.9072, 0.1988, 0.9564], ["O", 0.0198, 0.6078, 0.8382], ["O", 0.5497, 0.2245, 0.3964], ["O", 0.0145, 0.1348, 0.1356], ["O", 0.9077, 0.4022, 0.8699], ["O", 0.6242, 0.6248, 0.6503], ["Si", 0.4129, 0.2424, 0.4085], ["Si", 0.0644, 0.5346, 0.4918], ["Zr", 0.7706, 0.7127, 0.2626], ["Si", 0.1991, 0.8078, 0.0917], ["Si", 0.3496, 0.7257, 0.6423], ["Si", 0.5537, 0.5002, 0.2983], ["Si", 0.6819, 0.178, 0.4015], ["O", 0.2216, 0.6995, 0.6866], ["O", 0.4458, 0.02, 0.9763], ["O", 0.2401, 0.9695, 0.812], ["Si", 0.1045, 0.1731, 0.2353], ["O", 0.488, 0.9681, 0.2167], ["O", 0.4328, 0.338, 0.9581], ["Zr", 0.2643, 0.3452, 0.9115], ["O", 0.6494, 0.8276, 0.312], ["O", 0.5919, 0.8491, 0.6489], ["Zr", 0.8139, 0.4529, 0.3867], ["Si", 0.205, 0.5516, 0.053], ["O", 0.2517, 0.6754, 0.0977], ["O", 0.9932, 0.9154, 0.5422], ["O", 0.1693, 0.4638, 0.5573], ["O", 0.3863, 0.632, 0.5381], ["O", 0.8948, 0.567, 0.2365], ["O", 0.0268, 0.8851, 0.7671], ["Zr", 0.746, 0.3814, 0.7331], ["Si", 0.8528, 0.3245, 0.9783], ["O", 0.7851, 0.4391, 0.5727], ["Zr", 0.811, 0.6261, 0.6088], ["O", 0.5422, 0.4041, 0.1936], ["O", 0.9043, 0.8102, 0.3138], ["O", 0.3569, 0.314, 0.2992], ["O", 0.5799, 0.3914, 0.7207], ["Si", 0.9017, 0.5479, 0.8746], ["O", 0.7705, 0.2144, 0.7333], ["O", 0.186, 0.1628, 0.5921], ["O", 0.7137, 0.3415, 0.9568], ["O", 0.1156, 0.6556, 0.4307], ["Zr", 0.1466, 0.5511, 0.7361], ["O", 0.5488, 0.4632, 0.4351], ["O", 0.8017, 0.6315, 0.4395], ["O", 0.8343, 0.9994, 0.6901], ["Si", 0.1163, 0.9263, 0.8661], ["O", 0.3448, 0.462, 0.7052], ["O", 0.5173, 0.9526, 0.4477], ["Si", 0.0347, 0.1528, 0.9985], ["O", 0.932, 0.1687, 0.5782], ["O", 0.6862, 0.5448, 0.2772], ["Zr", 0.3182, 0.6404, 0.3708], ["O", 0.1468, 0.3742, 0.7721], ["O", 0.2289, 0.5029, 0.3125], ["O", 0.2922, 0.8012, 0.3375], ["O", 0.5655, 0.5845, 0.9977], ["O", 0.8506, 0.7793, 0.6656], ["O", 0.3216, 0.2233, 0.7879], ["Si", 0.2527, 0.3873, 0.2402], ["O", 0.7166, 0.7337, 0.0933], ["O", 0.8958, 0.3797, 0.1015], ["O", 0.6784, 0.0614, 0.3174], ["O", 0.1545, 0.9621, 0.4034], ["O", 0.6385, 0.7497, 0.8604], ["Si", 0.6137, 0.7181, 0.9996], ["Zr", 0.0633, 0.8147, 0.3637], ["Si", 0.5811, 0.7336, 0.7323], ["Zr", 0.0635, 0.0846, 0.5063], ["O", 0.278, 0.4378, 0.1052], ["O", 0.1459, 0.2385, 0.9782], ["Si", 0.8113, 0.1262, 0.6329], ["Zr", 0.3789, 0.0644, 0.8166], ["O", 0.1391, 0.3092, 0.2243], ["Si", 0.9351, 0.5167, 0.115], ["O", 0.4581, 0.6023, 0.2802], ["Si", 0.591, 0.9512, 0.3241], ["O", 0.9839, 0.4507, 0.4156], ["O", 0.2275, 0.5274, 0.916], ["O", 0.7123, 0.1273, 0.5305], ["Si", 0.4916, 0.9274, 0.5858], ["O", 0.1467, 0.8263, 0.9622], ["O", 0.0722, 0.5326, 0.0912], ["Si", 0.9267, 0.8951, 0.6666], ["O", 0.7641, 0.2855, 0.3632], ["O", 0.5112, 0.8089, 0.0406], ["O", 0.4688, 0.0361, 0.6729], ["O", 0.4414, 0.7098, 0.749], ["O", 0.3916, 0.3194, 0.5282], ["O", 0.2199, 0.0944, 0.2148], ["Zr", 0.5636, 0.4163, 0.0252], ["O", 0.3689, 0.8537, 0.5857], ["O", 0.0558, 0.0323, 0.9333], ["O", 0.3104, 0.8962, 0.1157], ["Zr", 0.3022, 0.9829, 0.3131], ["Zr", 0.2462, 0.3146, 0.6376], ["Si", 0.4466, 0.9249, 0.0802], ["O", 0.1078, 0.8278, 0.1937], ["O", 0.3529, 0.116, 0.4121], ["O", 0.0401, 0.1609, 0.3573], ["O", 0.869, 0.5806, 0.0065], ["O", 0.7962, 0.5584, 0.7832], ["O", 0.9957, 0.5782, 0.6105], ["Zr", 0.4861, 0.4755, 0.6042]]}, "structure_after_r2scan": {"lattice_angstrom": [[11.79, -0.072, -0.122], [-0.072, 11.518, 0.152], [-0.122, 0.152, 11.236]], "sites_fractional": [["O", 0.9165, 0.202, 0.9535], ["O", 0.0125, 0.6146, 0.8366], ["O", 0.5482, 0.2285, 0.416], ["O", 0.0311, 0.1224, 0.1251], ["O", 0.9111, 0.4063, 0.8705], ["O", 0.6264, 0.6297, 0.6447], ["Si", 0.4135, 0.2426, 0.4181], ["Si", 0.0593, 0.5378, 0.4893], ["Zr", 0.7683, 0.7191, 0.2633], ["Si", 0.1985, 0.8099, 0.0954], ["Si", 0.3498, 0.7215, 0.6413], ["Si", 0.5513, 0.5018, 0.2994], ["Si", 0.6756, 0.1822, 0.4015], ["O", 0.2257, 0.6969, 0.6889], ["O", 0.4464, 0.0169, 0.9691], ["O", 0.2437, 0.9609, 0.8061], ["Si", 0.1146, 0.1596, 0.2321], ["O", 0.4873, 0.964, 0.2104], ["O", 0.4365, 0.3443, 0.9621], ["Zr", 0.2718, 0.3549, 0.91], ["O", 0.6556, 0.8369, 0.3147], ["O", 0.588, 0.8525, 0.6464], ["Zr", 0.8132, 0.4548, 0.3868], ["Si", 0.1963, 0.5511, 0.0576], ["O", 0.2416, 0.6742, 0.1062], ["O", 0.9816, 0.912, 0.5346], ["O", 0.1652, 0.473, 0.5595], ["O", 0.3804, 0.6277, 0.5371], ["O", 0.8853, 0.5645, 0.2375], ["O", 0.031, 0.887, 0.7599], ["Zr", 0.7448, 0.3797, 0.7368], ["Si", 0.8593, 0.3231, 0.9795], ["O", 0.7821, 0.4435, 0.5725], ["Zr", 0.8071, 0.6293, 0.6092], ["O", 0.5506, 0.4036, 0.1962], ["O", 0.9038, 0.8161, 0.2979], ["O", 0.3628, 0.3127, 0.3], ["O", 0.5825, 0.3928, 0.7249], ["Si", 0.8997, 0.5507, 0.8748], ["O", 0.778, 0.2161, 0.7272], ["O", 0.1846, 0.1663, 0.5911], ["O", 0.7224, 0.3383, 0.9548], ["O", 0.1076, 0.657, 0.4207], ["Zr", 0.1361, 0.5555, 0.7376], ["O", 0.535, 0.4661, 0.4391], ["O", 0.812, 0.6383, 0.4377], ["O", 0.8383, 0.9987, 0.6925], ["Si", 0.1195, 0.9302, 0.8605], ["O", 0.3458, 0.4509, 0.7191], ["O", 0.5102, 0.953, 0.4409], ["Si", 0.0453, 0.1589, 0.9875], ["O", 0.9384, 0.1638, 0.5755], ["O", 0.6798, 0.5526, 0.2901], ["Zr", 0.3229, 0.6361, 0.3614], ["O", 0.1446, 0.3795, 0.772], ["O", 0.2295, 0.4939, 0.3192], ["O", 0.3143, 0.7994, 0.338], ["O", 0.5689, 0.5811, 0.9972], ["O", 0.8485, 0.7786, 0.6734], ["O", 0.3141, 0.223, 0.7921], ["Si", 0.2544, 0.3816, 0.2446], ["O", 0.7127, 0.7355, 0.0922], ["O", 0.899, 0.3766, 0.1065], ["O", 0.6633, 0.0728, 0.3105], ["O", 0.1648, 0.9506, 0.4214], ["O", 0.6378, 0.7505, 0.8583], ["Si", 0.6099, 0.7173, 0.9984], ["Zr", 0.0539, 0.818, 0.3681], ["Si", 0.5812, 0.7329, 0.7277], ["Zr", 0.0667, 0.078, 0.509], ["O", 0.2723, 0.438, 0.1068], ["O", 0.1498, 0.2515, 0.9773], ["Si", 0.8188, 0.1259, 0.6301], ["Zr", 0.3747, 0.065, 0.81], ["O", 0.1471, 0.2967, 0.2318], ["Si", 0.9336, 0.5148, 0.1195], ["O", 0.4557, 0.599, 0.2685], ["Si", 0.5878, 0.9545, 0.319], ["O", 0.9801, 0.4487, 0.4179], ["O", 0.218, 0.5341, 0.9173], ["O", 0.7202, 0.1227, 0.5263], ["Si", 0.4879, 0.929, 0.5835], ["O", 0.1368, 0.833, 0.9669], ["O", 0.0681, 0.5313, 0.0997], ["Si", 0.924, 0.8939, 0.666], ["O", 0.7539, 0.2918, 0.3598], ["O", 0.5075, 0.8032, 0.0375], ["O", 0.4655, 0.0383, 0.6667], ["O", 0.4463, 0.7001, 0.7454], ["O", 0.3856, 0.3216, 0.535], ["O", 0.2282, 0.084, 0.2202], ["Zr", 0.5725, 0.4129, 0.0244], ["O", 0.3699, 0.8517, 0.5853], ["O", 0.0689, 0.0482, 0.9091], ["O", 0.3121, 0.8912, 0.1065], ["Zr", 0.3079, 0.9773, 0.3304], ["Zr", 0.2384, 0.3195, 0.6375], ["Si", 0.4445, 0.9187, 0.0753], ["O", 0.1189, 0.8339, 0.2048], ["O", 0.3546, 0.1164, 0.4247], ["O", 0.0419, 0.1381, 0.3496], ["O", 0.8682, 0.5808, 0.0084], ["O", 0.7916, 0.5567, 0.7851], ["O", 0.9924, 0.5819, 0.6081], ["Zr", 0.4792, 0.4731, 0.6103]]}, "run_times": ["r²SCAN and HSE06 on the channel's crystal in our DFT code (8 atoms): 8 s on 16 vCPUs (Intel Xeon).", "melt, quench and vibrations of the glass with PET-MAD, 6 runs (105 atoms): 914 to 1,838 s each on 4 vCPUs (AMD EPYC, Intel Xeon).", "r²SCAN relaxation of the glass in our DFT code, 6 runs (105 atoms): 167 to 313 s each on 16 vCPUs (AMD EPYC).", "levels of the glass in our DFT code, once with HSE06 and twice with dielectric-dependent PBE0, 6 runs (105 atoms): 193 to 270 s each on 16 vCPUs (AMD EPYC).", "melt and quench of the insulator on the channel with PET-MAD, 10 runs (285 atoms): 733 to 1,445 s each on 16 vCPUs (AMD EPYC, Intel Xeon).", "r²SCAN relaxation of the stack in our DFT code, 10 runs (381 atoms): 179 to 457 s each on 16 vCPUs (AMD EPYC, Intel Xeon)."]}